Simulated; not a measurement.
{"step": "cyclo[CH(SiH2)CHCHCHCH]* → cyclo[CH(SiH)CHCHCHCH]* + H*", "face": "CoSi₂(111)", "about": "Part of a network of reactions for the thermal atomic layer deposition of CoSi2 on itself. The slab was cut from the crystal at rev-vdW-DF2's lattice (a = 5.349 Å), and is 10.7 Å thick, with its lowest 50% of atoms held and Si outermost. In rev-vdW-DF2 it had the lowest surface energy of 18 endings of 9 low-index faces that aren't polar, each in its smallest cell, at chemical potentials midway between those of the film's equilibria with its two neighbouring solids. In rev-vdW-DF2's tests of this slab with Cl, CO and an adatom, a finer k-mesh than the energies' moved an energy of adsorption by up to 0.02 eV (1.6%), a wider cell (where the site was the same) by 0.01 eV (1.2%), and more held layers by 0.09 eV (7.5%), where the percentages are of those energies' mean size.", "method": "Plane-wave PAW DFT in our DFT code. rev-vdW-DF2 made the structures and vibrations, from starts that learned potentials proposed, and r²SCAN+rVV10, optB88-vdW and RPBE are single points on those structures. optB88-vdW is close kin to rev-vdW-DF2, so their agreement shows little, and RPBE has no dispersion, so it binds large fragments too weakly. A star marks what is adsorbed. Each fragment is alone in its cell on a clean face, where a film that grows is crowded and rough. Energies are electronic, with no zero-point energy unless they say so. The slab is Co36Si72, with its lowest 54 atoms held, in a cell of 1.12 nm² by 27.5 Å, with a dipole correction. Its k-mesh is 2×2 shifted for structures and 3×3 shifted for energies, which are extrapolated from a Gaussian smearing of 0.2 eV. Each energy had a search for lower electronic states. rev-vdW-DF2's also tested for a magnet, and the other methods have spin only where it found one. Wavenumbers are with the slab held still, so by the reduced mass the stretch of a bond to one of its atoms is too low, by up to about half where that atom is much the lighter. Reactants and products are each at their lowest found, and apart, from runs that aren't among those timed here. Atoms count as bonded within 1.22 times the sum of their covalent radii plus 0.1 Å, and hollows of different stacking aren't told apart.", "search": "The learned potential PET-MAD began 18 scans and 40 guesses with the bonds half made, and refined the lowest, which it also tried at 24 other places. Another learned potential climbed from 32 copies of the lowest tops. DFT tried 3 of the lowest paths, and a lower one may exist. Moves between sites and conformers are taken to be faster than the step. One calculator jumped between all these structures, which is the likely cause of any warning on its trajectory's energy.", "known_errors": ["Against 15 barriers of small molecules on Ru, Rh, Ir and NiAl, derived from measurements (three are those of functionals that match molecular beams, one of them RPBE), the mean absolute error was 0.41 eV (46% of the mean size) in rev-vdW-DF2, 0.50 (55%) in r²SCAN+rVV10, 0.35 (39%) in optB88-vdW and 0.16 (18%) in RPBE. On average rev-vdW-DF2 put the 7 from the gas 0.56 eV (77%) too low, the 5 splittings on the surface 0.29 eV (31%) too low and the 3 recombinations 0.28 eV (22%) too high. In rev-vdW-DF2, 29 differences between them of over 0.2 eV (0.87 on average) were 58% off, and 86% had the right sign. So rev-vdW-DF2 missed our pass mark (0.2 eV and 25%, with differences under 50% off and 85% right in sign). RPBE met it. Trends between faces are barely tested. No measured case had a halogen, a precursor or a large ligand, or was on Mo or a silicide.", "A random 162 steps were searched again on PET-MAD alone, about three times as hard and from another seed. In rev-vdW-DF2 its top was over 0.1 eV lower (about 14% of a typical barrier) in 24, and that much higher in 11. Only 10 of the lower ones were converged saddles that lead to the products, and those were at most 0.5 eV lower.", "As a test of the program alone, VASP made r²SCAN+rVV10 single points on the same structures for 1099 steps of smaller fragments without spin. Its barriers differed from our DFT code's by a mean 0.004 eV (0.6% of their mean size), and by at most 0.03."], "outcome": "The top is a saddle that was converged on DFT's forces, with a negative curvature along its mode. DFT relaxations from its two sides gave the structures before and after it. Those could stop at 0.05 eV/Å, so either may be a shelf and no true minimum.", "top_above_the_reactants_eV": {"rev-vdW-DF2": 0.21, "r²SCAN+rVV10": 0.31, "optB88-vdW": 0.1, "RPBE": -0.03, "range": "0.34 eV, 209% of their mean size (0.21 eV without RPBE)"}, "reaction_energy_eV": {"rev-vdW-DF2": -0.39, "r²SCAN+rVV10": -0.38, "optB88-vdW": -0.46, "RPBE": -0.63, "range": "0.25 eV, 54% of their mean size (0.08 eV without RPBE)", "signs": "agree"}, "rates": {"about": "By transition-state theory, at kT/h over the highest in free energy of the top and the two sides, with no tunnelling, diffusion or count of equivalent paths. Where two fragments meet, a constant is per site, and is to be multiplied by both coverages. The adsorbate's atoms vibrate harmonically on a rigid slab, with imaginary modes and those under 50 cm⁻¹ raised to that, which understates the entropy of what is loosely bound.", "°C": [200, 300, 400], "forward": {"rev-vdW-DF2_zero_point_change_to_the_top_eV": -0.03, "rev-vdW-DF2_prefactor_over_the_top_at_300_°C_per_s": "3.9e+13", "log10_rate_constant_per_s": {"rev-vdW-DF2": [11.6, 12.0, 12.3], "r²SCAN+rVV10": [10.5, 11.1, 11.5], "optB88-vdW": [12.8, 13.0, 13.1], "RPBE": [13.0, 13.1, 13.1], "range": [2.5, 2.0, 1.6], "range_without_RPBE": [2.3, 1.9, 1.6]}}, "backward": {"rev-vdW-DF2_zero_point_change_to_the_top_eV": -0.02, "rev-vdW-DF2_prefactor_over_the_top_at_300_°C_per_s": "4.8e+12", "log10_rate_constant_per_s": {"rev-vdW-DF2": [6.4, 7.5, 8.3], "r²SCAN+rVV10": [5.4, 6.7, 7.6], "optB88-vdW": [6.8, 7.8, 8.6], "RPBE": [5.2, 6.4, 7.3], "range": [1.6, 1.4, 1.3], "range_without_RPBE": [1.4, 1.1, 1.0]}}}, "in_rev-vdW-DF2": {"apart": {"cyclo[CH(SiH2)CHCHCHCH]*": "Si to 1 Co and 2 Si; C to 1 Co and 1 Si (×2)", "H*": "H to 1 Co and 1 Si", "cyclo[CH(SiH)CHCHCHCH]*": "Si to 1 Co and 2 Si"}, "along_the_path": {"before": {"eV_against_the_top_on_the_structures_mesh": -0.03, "parting_Si1–H2_Å": 1.69, "bonded": "Si to 1 Co and 2 Si; H to 1 Si"}, "top": {"eV_against_the_top_on_the_structures_mesh": 0.0, "parting_Si1–H2_Å": 1.96, "bonded": "Si to 1 Co and 2 Si; H to 1 Si"}, "after": {"eV_against_the_top_on_the_structures_mesh": -0.17, "parting_Si1–H2_Å": 2.82, "bonded": "Si to 1 Co and 2 Si; H to 1 Si"}}, "at_the_top": {"bonds_to_the_slab_Å": {"Si1–Co(s)": [2.21], "Si1–Si(s)": [2.55, 2.62], "H2–Si(s)": [1.59]}, "own_bonds_Å": {"Si1–H3": 1.5, "Si1–C4": 1.95, "C4–C6": 1.49, "C6–C8": 1.36, "C8–C10": 1.45, "C4–C12": 1.48, "C10–C12": 1.38}, "bader_charge_e": -0.22, "bader_charges_e": {"Si1": 1.57, "C4": -0.59, "C6": -0.06, "C8": -0.03, "C10": -0.07, "C12": -0.07}, "work_function_eV": {"clean": 5.15, "with_it": 4.4}, "d_band_centre_of_the_bonded_atoms_when_clean_eV": -1.26, "largest_move_of_a_slab_atom_Å": 0.17, "wavenumbers_cm-1": "146i 48 67 74 107 150 223 271 336 439 520 559 661 713 722 737 771 809 817 897 915 931 950 976 1023 1073 1102 1207 1274 1368 1428 1521 1649 2085 2994 3102 3120 3130 3140", "structure_Å": "Si1 0.00 0.00 1.62; H2 1.91 -0.46 1.64; H3 -0.13 -1.39 2.17; C4 -0.10 1.17 3.18; H5 -0.58 0.54 3.94; C6 1.32 1.56 3.41; H7 2.11 0.88 3.72; C8 1.46 2.88 3.10; H9 2.39 3.45 3.11; C10 0.17 3.42 2.74; H11 -0.03 4.47 2.48; C12 -0.77 2.43 2.82; H13 -1.84 2.52 2.63; Co(s) -0.03 0.59 -0.51; Si(s) -2.03 -0.52 0.03; Si(s) 1.94 -0.52 0.05"}}, "run_times": ["a search for a fragment's poses with the learned potential PET-MAD (121 atoms): 908 s on 16 vCPUs (AMD EPYC).", "a search for a step's saddles with the learned potential PET-MAD (121 atoms): 1,042 s on 16 vCPUs (AMD EPYC).", "rev-vdW-DF2 search for a saddle and its ends in our DFT code, with the learned potential PET-MAD choosing the steps, 2 runs (121 atoms): 330 to 868 s each on 16 vCPUs (AMD EPYC).", "rev-vdW-DF2 relaxation of a slab in our DFT code (108 atoms): 32 s on 16 vCPUs (AMD EPYC).", "rev-vdW-DF2 single point on a slab in our DFT code, with a search for lower electronic states, 3 runs (108 to 121 atoms): 19 to 379 s each on 16 vCPUs (AMD EPYC).", "r²SCAN+rVV10 single point on a slab in our DFT code, with a search for lower electronic states, 2 runs (108 to 121 atoms): 115 to 254 s each on 16 vCPUs (AMD EPYC).", "optB88-vdW single point on a slab in our DFT code, with a search for lower electronic states, 2 runs (108 to 121 atoms): 45 to 62 s each on 16 vCPUs (AMD EPYC).", "RPBE single point on a slab in our DFT code, with a search for lower electronic states, 2 runs (108 to 121 atoms): 34 to 53 s each on 16 vCPUs (AMD EPYC).", "searches for saddles and their ends with a learned potential, and not DFT (121 atoms): 23 s on one shared H100.", "rev-vdW-DF2 force constants of an adsorbate by finite differences in our DFT code, 3 runs (121 atoms): 441 to 552 s each on 16 vCPUs (AMD EPYC)."]}